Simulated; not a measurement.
{"formula": "YAl2", "space_group": "Fd-3m", "property": "the elastic constants, and the bulk, shear and Young's moduli, in a hybrid", "method": {"name": "small strains in a hybrid, starting from the crystal as relaxed in r²SCANh", "program": "dft", "run_in": "r²SCANh", "as_run": ["The DFT code strained the relaxed crystal in r²SCANh. Its stresses are corrected for a coarse k-mesh by runs of r²SCAN. r²SCAN has next to no gap there, so that correction is rough. With unscreened exchange a metal's shear constants may be further off."], "in_general": "The crystal is strained slightly along each independent direction, in the hybrid that relaxed it and its own magnetic order. Each cell's atoms are relaxed on a coarse k-mesh, and r²SCAN's change of stress on a fine one corrects for that, except in a magnetic or correlated insulator, or where a strain nearly closes r²SCAN's gap. The moduli are Hill's means at 0 K. The DFT code relaxes the crystal and each strained cell's atoms, and gives the stresses. Our own scripts combine them and fit the constants.", "caveats": ["Those differ slightly, which adds to the error of any difference between the runs, and can by itself fail a check."]}, "caution": "Some of these results are doubtful; see the notes after them.", "values": {"bulk_modulus_in_GPa": 87, "shear_modulus_in_GPa": 71, "Young's_modulus_in_GPa": 167}, "structure": {"origin_choice": 2, "cell": {"a": 7.849}, "sites": [["Y", "8a", 0.125, 0.125, 0.125], ["Al", "16d", 0.5, 0.5, 0.5]], "relaxed_in": "r²SCANh", "starting_structure": "a calculated one from the Materials Project"}, "notes_on_the_results": {"notes": ["The DFT code strained the relaxed crystal in r²SCANh. Its stresses are corrected for a coarse k-mesh by runs of r²SCAN. r²SCAN has next to no gap there, so that correction is rough. With unscreened exchange a metal's shear constants may be further off.", "Elastic constants in GPa (atoms relaxed under strains of about 2%): C₁₁ = 194, C₁₂ = 33.3, C₄₄ = 65.3.", "A polycrystal, by Hill's mean: bulk modulus 87.0 GPa, shear modulus 71.0 GPa, Young's modulus 167 GPa, Poisson's ratio 0.18.", "With 216 k-points on the coarse mesh in place of 125, the bulk and shear moduli are 87.1 and 69.6 GPa, and single strains' stiffnesses move by up to 4%.", "Held at the hybrid's lattice and not its own, and with its atoms relaxed, r²SCAN gives a bulk modulus of 86.2 GPa and a shear modulus of 68.8 GPa."], "on_the_method": {"caveats": ["With 216 k-points on the coarse mesh in place of 125, the bulk and shear moduli are 87.1 and 69.6 GPa, and single strains' stiffnesses move by up to 4%."]}}, "run_times": {"this_calculation": ["r²SCAN relaxation in a fixed cell for the elastic constants, 3 runs (6 atoms, 12×12×12 k-mesh): from 7 s (1 step) to 37 s (3 steps) on 16 vCPUs (Intel Xeon), summing to 80 s.", "r²SCANh relaxation in a fixed cell for the elastic constants, 2 runs (6 atoms, 5×5×5 k-mesh, 3 steps): 3.0 to 3.3 min each on 16 vCPUs (Intel Xeon).", "r²SCAN single point for the elastic constants, 4 runs (6 atoms): from 7 s (5×5×5 k-mesh) to 8 s (6×6×6 k-mesh) on 4 vCPUs (Intel Xeon), summing to 30 s.", "r²SCAN single point for the elastic constants, 2 runs (6 atoms, 12×12×12 k-mesh): 9 to 14 s each on 16 vCPUs (Intel Xeon).", "r²SCANh single point for the elastic constants, 2 runs (6 atoms, 6×6×6 k-mesh): 96 s to 1.8 min each on 16 vCPUs (Intel Xeon).", "Together these used 3.1 vCPU-hours."]}}